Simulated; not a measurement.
{"formula": "Cu4AgZn2", "space_group": "Immm", "property": "relaxed structure and formation energy", "method": {"name": "r²SCAN", "program": "dft", "known_error": "On alloys and other crystals with few anions or none in our tests, it missed measured formation enthalpies by 0.05 eV per atom and volumes by 1.5% on average. Its competing phases and elements may have used any of our builds. Put on one zero, their energies agreed within 0.13 meV per atom in nine of ten, but about one magnetic run in fifty ended in another state."}, "notes": ["A learned potential took the relaxation's first steps, and DFT finished it. No distortion of lower symmetry was looked for, except any that an order of spins or orbitals brings, so the crystal may be unstable against one.", "The hull is built from a list of measured and predicted phases of these elements, in the same method. Most of those were relaxed by a learned potential and then loosely by DFT, which in a few left the potential's cell as it was.", "In our tests the cohesive energies of 22 transition metals missed by 0.4 eV per atom on average, and a compound carries its elements' errors in proportion.", "The states at the Fermi level are averaged over about 0.1 eV.", "A label such as Cu1 counts that element's sites, in the structure's order.", "The formation energy is relative to fcc Cu, fcc Ag and hcp Zn.", "Our list of phases has no other structure of this formula, so none was compared."], "structure": {"cell": {"a": 2.611, "b": 4.023, "c": 17.588}, "sites": [["Cu", "4i", 0, 0, 0.1474], ["Cu", "4j", 0.5, 0, 0.2717], ["Ag", "2a", 0, 0, 0], ["Zn", "4i", 0, 0, 0.4047]], "relaxed_in": "r²SCAN", "before_relaxation": {"source": "a calculated one from the Alexandria database", "space_group": "Immm", "cell": {"a": 2.662, "b": 4.047, "c": 17.873}, "sites": [["Cu", "4i", 0, 0, 0.1474], ["Cu", "4j", 0.5, 0, 0.2716], ["Ag", "2a", 0, 0, 0], ["Zn", "4i", 0, 0, 0.4071]]}}, "values": {"formation_energy_eV_per_atom": 0.001, "energy_above_hull_meV_per_atom": 76, "cohesive_energy_eV_per_atom": 3.05, "band_gap_eV": 0.0, "states_at_fermi_level_per_eV_per_atom": 0.28, "unenhanced_sommerfeld_coefficient_mJ_per_K2_per_mol_of_atoms": 0.67, "density_g_per_cm3": 8.86, "volume_Å3_per_atom": 13.19, "magnetic_order": "none", "dimensions_of_bonding": 3, "is_polar": false, "nearest_neighbours_Å": {"Cu–Cu": 2.46, "Cu–Zn": 2.57, "Cu–Ag": 2.59}, "neighbours": {"Cu1": "6 Cu (2 at 2.46, 2 at 2.55 and 2 at 2.61 Å), 4 Zn at 2.57 Å and 1 Ag at 2.59 Å", "Cu2": "10 Cu at 2.46 to 2.61 Å and 2 Zn at 2.68 Å [anticuboctahedron]", "Ag": "2 Cu at 2.59 Å, 2 Ag at 2.61 Å and 8 Zn at 2.93 Å [cuboctahedron]", "Zn": "6 Cu (4 at 2.57 and 2 at 2.68 Å), 2 Zn at 2.61 Å and 4 Ag at 2.93 Å"}, "lowest_mixture_of_other_formulas": [{"formula": "Cu3Zn", "space_group": "Pm-3m", "share_of_atoms": 0.662, "formation_energy_eV_per_atom": -0.076, "structure_is_by_analogy": true}, {"formula": "Cu5Zn8", "space_group": "I-43m", "share_of_atoms": 0.196, "formation_energy_eV_per_atom": -0.126, "structure_is_from": "the Materials Project"}, {"formula": "Ag", "share_of_atoms": 0.143}], "energy_above_that_mixture_meV_per_atom": 76}, "notes_on_the_results": {"notes": ["No lower state came from starting with parallel spins."]}, "run_times": {"relaxation_and_ground_state": ["The learned potential PET-MAD, first guess at the structure, which DFT may not use (7 atoms): 17 s on 4 vCPUs (AMD EPYC).", "r²SCAN single point, 5 runs (7 atoms): from 10 s (96 k-points, spin-polarised) to 21 s (960 k-points) on 4 vCPUs (AMD EPYC), summing to 70 s.", "r²SCAN relaxation (7 atoms, 405 k-points, 5 steps): 17 s on 4 vCPUs (AMD EPYC).", "r²SCAN relaxation (7 atoms, 960 k-points, 5 steps): 12 s on 16 vCPUs (AMD EPYC).", "r²SCAN single point with band energies (7 atoms, 512 k-points, bands at 392 k-points): 11 s on 16 vCPUs (AMD EPYC).", "Together these used 13 vCPU-minutes."]}}